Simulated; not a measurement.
{"material": "amorphous SiO₂/largely crystalline HfO₂ with an oxide layer of 75% Ca and 25% Na", "family": "dipole layers between amorphous silica and largely crystalline hafnia", "design": {"dopant": "Ca", "codopant": "Na", "share": 25}, "added_cations_1e14_per_cm2": {"Ca": 5.44, "Na": 1.81}, "method": "Learned potentials made this structure. NEP89 quenched the two films, and PET-MAD relaxed them, and then, with every mass set to 25 u, melted the middle of the stack at 5000 K, held it at 3200 K for 4.5 ps, cooled it to 1400 K in 9 ps and then to 100 K, and relaxed it. r²SCAN at 500 eV (PAW, Γ point, dipole correction) then relaxed it for up to 12 steps, towards 0.12 eV/Å. Atoms tagged 0 stayed where the potentials put them, and those tagged 2 moved as one body. The undoped stacks' and crystalline oxides' values were calculated beforehand in the DFT code, with the same PAW files. A threshold shift is the vacuum step of a blank, which is the same stack with a layer of HfO₂, less this stack's.", "check_against_measurements": "This method missed its check: for six elements, differences between mean shifts were 0.32 V off, where 0.25 was allowed and predicting no change gives 0.44. That supports a large change's direction, and not its size. The other quantities are unchecked. No measured shift was compared for Ca. No measured shift was compared for Na.", "limits": "There is no silicon channel, gate metal or fixed charge, and the layer was put at the interface by hand. The potentials have no explicit long-range electrostatics. PET-MAD's energies favour large dipoles more than r²SCAN's do, so it probably exaggerates differences between layers. The slab's free faces can set its gap. The melt's height is fixed by an assumed volume for each oxide, which the added thickness mostly repeats.", "note": "This is one small glass. Its step scatters from glass to glass by 0.6 to 1.2 V, depending on the layer, so only the mean of many is a prediction. A state's shares are as the DFT code divides it among the atoms, and another division would give other shares.", "zero_of_the_shifts": "The blank only adds HfO₂ to HfO₂, which should shift nothing, yet its vacuum step lies 0.26 ± 0.05 V from that of the stack with no layer, for an unknown cause. So the zero of these shifts is unsure by about that much, and those from the blank were mostly more negative than the measured ones.", "threshold_shift_of_all_cells_V": {"mean": -1.138, "standard_error": 0.086, "cells": 128, "mean_from_the_stack_with_no_layer": -0.874}, "r2SCAN": {"vacuum_step_hafnia_less_silica_eV": 1.309, "slab_gap_eV": 1.266, "highest_filled_state_shares": {"O": 0.95, "Si": 0.0, "Hf": 0.02, "Ca": 0.04, "Na": 0.0}, "lowest_empty_state_shares": {"O": 0.54, "Si": 0.45, "Hf": 0.0, "Ca": 0.0, "Na": 0.01}, "threshold_shift_V": -2.953, "largest_force_left_eV_per_angstrom": 0.608, "dopants": {"Ca": {"effective_coordination_number": 4.44, "oxygen_bond_angstrom": 2.318, "share_of_its_oxygens_on_Si": 0.33, "share_of_its_oxygens_on_Hf": 0.76}, "Na": {"effective_coordination_number": 4.61, "oxygen_bond_angstrom": 2.344, "share_of_its_oxygens_on_Si": 1.0, "share_of_its_oxygens_on_Hf": 0.09}}, "Si_O_Si_bridges": 43, "oxygens_on_one_Si": 9, "O_O_bonds": 0}, "structure_from_the_learned_potentials": {"cell_angstrom": [10.5, 10.5, 28.0], "elements": "O Si Si O O Si Si O O Si O O Si O O O O O Si O O O O O O O O O Si O O Si O O O Si Si O O O Si O O O Si O O Si O O Si Si Si O Si O O O O Si O O Si Si Si O Si Si O O O O O O Hf O Hf Hf O O O O Hf Hf O Hf O O O O O O Hf Hf O O Hf Hf O O Hf O O Hf Hf O O O O Hf Hf O O Hf O O Hf O O O O O Hf O O Hf O Hf O Hf O O O O Hf O O O Hf O O O O Hf Ca O Ca Ca O O Na Na Ca O Ca O O O Ca", "tags": "011101000001011010001111010101010000000011110111101000111001010111011001112211222121221112221211221122122221111211211122121212111222221211221121111111111111111", "positions_angstrom": [[0.079, 10.281, 7.435], [7.358, 2.761, 11.3], [6.938, 5.559, 10.503], [1.277, 3.592, 9.547], [1.404, 2.57, 7.232], [6.349, 3.204, 8.821], [5.028, 10.358, 6.8], [2.867, 2.865, 5.121], [10.083, 4.404, 7.455], [9.795, 4.608, 5.844], [2.537, 8.238, 8.204], [7.563, 2.557, 9.716], [1.362, 2.436, 5.61], [6.686, 9.462, 10.499], [3.148, 2.647, 11.147], [9.0, 10.304, 5.276], [7.78, 6.886, 10.076], [5.268, 10.115, 8.379], [1.043, 3.939, 8.031], [8.203, 4.44, 5.492], [8.836, 9.11, 9.087], [5.622, 6.14, 11.299], [0.517, 2.473, 11.7], [8.623, 8.623, 11.853], [4.459, 1.349, 6.496], [10.455, 0.107, 12.517], [0.972, 0.906, 5.22], [1.562, 10.473, 18.614], [0.024, 10.211, 5.798], [2.117, 3.864, 15.508], [4.045, 9.175, 6.267], [4.343, 1.611, 11.716], [6.815, 3.069, 7.276], [0.403, 8.743, 5.277], [2.076, 5.134, 7.636], [9.358, 0.05, 8.488], [3.682, 5.298, 7.858], [0.218, 3.483, 5.083], [10.279, 6.094, 5.394], [7.656, 1.917, 5.157], [4.311, 6.73, 10.587], [1.65, 4.83, 11.78], [7.524, 4.402, 11.527], [3.89, 1.079, 13.123], [0.621, 7.326, 6.017], [3.757, 5.686, 9.44], [4.339, 0.28, 10.69], [5.207, 9.661, 9.921], [4.539, 8.185, 9.939], [2.228, 7.192, 5.806], [6.773, 9.259, 15.351], [4.264, 2.882, 5.967], [7.805, 0.562, 6.021], [8.265, 0.832, 7.566], [9.992, 1.2, 11.493], [5.014, 2.548, 9.256], [6.474, 4.844, 9.129], [6.435, 10.212, 6.017], [4.238, 3.925, 7.225], [1.633, 6.448, 11.785], [4.31, 6.599, 7.105], [1.04, 6.936, 10.204], [3.308, 7.849, 6.815], [1.698, 3.364, 11.118], [1.282, 7.405, 8.75], [9.907, 0.853, 9.826], [7.058, 3.302, 5.705], [8.042, 8.484, 10.418], [3.184, 6.936, 11.72], [5.545, 3.432, 5.088], [0.199, 7.421, 7.601], [8.502, 1.818, 11.966], [9.921, 5.621, 17.258], [4.606, 3.807, 19.162], [4.251, 3.772, 21.391], [0.369, 3.775, 22.866], [5.699, 9.056, 18.737], [3.257, 7.123, 17.42], [5.666, 5.527, 20.908], [3.137, 5.522, 21.103], [2.811, 0.271, 22.914], [7.397, 5.278, 16.829], [6.915, 2.021, 22.492], [0.592, 5.683, 18.817], [8.388, 5.523, 21.104], [6.916, 9.021, 22.492], [2.72, 7.319, 15.562], [2.194, 2.355, 17.855], [7.185, 3.86, 18.971], [8.06, 7.271, 22.915], [5.62, 3.775, 22.863], [5.664, 2.025, 20.906], [3.526, 3.806, 16.871], [1.666, 9.02, 22.493], [7.374, 2.136, 17.068], [10.115, 3.727, 19.038], [1.665, 5.521, 22.494], [4.252, 7.272, 21.393], [5.584, 9.752, 14.391], [9.565, 7.17, 15.198], [1.665, 2.021, 22.492], [0.37, 0.275, 22.865], [4.656, 1.919, 17.219], [9.503, 3.772, 21.392], [9.502, 7.274, 21.392], [0.369, 7.277, 22.868], [0.415, 2.026, 20.908], [9.937, 1.674, 17.13], [9.624, 0.296, 19.278], [8.496, 7.094, 16.781], [6.022, 5.534, 18.721], [3.138, 9.021, 21.104], [4.819, 3.732, 15.312], [8.769, 3.736, 17.12], [8.061, 0.271, 22.914], [1.553, 7.586, 18.433], [8.287, 0.328, 17.411], [4.466, 0.287, 19.304], [2.81, 7.269, 22.916], [3.137, 2.024, 21.102], [6.946, 7.396, 18.435], [8.387, 9.023, 21.103], [3.224, 0.472, 17.579], [2.811, 3.771, 22.917], [9.716, 7.214, 19.348], [9.501, 0.273, 21.39], [4.076, 9.041, 17.39], [6.001, 2.19, 18.772], [6.529, 9.744, 16.907], [4.251, 0.273, 21.391], [5.619, 0.276, 22.864], [0.416, 5.527, 20.909], [8.388, 2.023, 21.102], [5.619, 7.275, 22.867], [0.174, 8.98, 18.83], [0.416, 9.025, 20.908], [9.311, 8.988, 17.364], [2.671, 0.453, 15.685], [6.916, 5.521, 22.493], [5.666, 9.025, 20.909], [4.514, 7.265, 19.281], [7.016, 0.326, 18.998], [8.061, 3.771, 22.916], [0.543, 1.838, 18.787], [0.832, 2.146, 15.251], [5.907, 2.222, 11.894], [5.894, 5.57, 15.159], [5.08, 1.606, 14.936], [4.723, 5.67, 17.131], [6.916, 7.642, 15.435], [3.162, 1.594, 8.9], [7.291, 10.393, 12.736], [9.832, 8.726, 13.646], [0.851, 7.077, 12.964], [3.368, 9.264, 14.45], [2.282, 5.253, 17.884], [8.152, 10.096, 15.072], [9.643, 3.717, 15.419], [0.738, 5.674, 15.139]]}, "structure_after_r2SCAN": {"cell_angstrom": [10.5, 10.5, 28.0], "elements": "O Si Si O O Si Si O O Si O O Si O O O O O Si O O O O O O O O O Si O O Si O O O Si Si O O O Si O O O Si O O Si O O Si Si Si O Si O O O O Si O O Si Si Si O Si Si O O O O O O Hf O Hf Hf O O O O Hf Hf O Hf O O O O O O Hf Hf O O Hf Hf O O Hf O O Hf Hf O O O O Hf Hf O O Hf O O Hf O O O O O Hf O O Hf O Hf O Hf O O O O Hf O O O Hf O O O O Hf Ca O Ca Ca O O Na Na Ca O Ca O O O Ca", "tags": "011101000001011010001111010101010000000011110111101000111001010111011001112211222121221112221211221122122221111211211122121212111222221211221121111111111111111", "positions_angstrom": [[0.079, 10.281, 7.435], [7.285, 2.699, 11.304], [6.989, 5.533, 10.509], [1.344, 3.582, 9.532], [1.404, 2.57, 7.232], [6.33, 3.226, 8.816], [5.028, 10.358, 6.8], [2.867, 2.865, 5.121], [10.083, 4.404, 7.455], [9.795, 4.608, 5.844], [2.537, 8.238, 8.204], [7.468, 2.474, 9.718], [1.362, 2.436, 5.61], [6.753, 9.382, 10.446], [3.073, 2.493, 11.182], [9.0, 10.304, 5.276], [7.868, 6.842, 10.124], [5.268, 10.115, 8.379], [1.043, 3.939, 8.031], [8.203, 4.44, 5.492], [8.839, 9.072, 8.974], [5.654, 6.112, 11.272], [0.384, 2.582, 11.619], [8.89, 8.728, 11.689], [4.459, 1.349, 6.496], [10.517, 0.29, 12.646], [0.972, 0.906, 5.22], [1.377, 10.166, 18.201], [0.024, 10.211, 5.798], [1.854, 3.434, 14.797], [4.045, 9.175, 6.267], [4.282, 1.494, 11.813], [6.815, 3.069, 7.276], [0.403, 8.743, 5.277], [2.076, 5.134, 7.636], [9.358, 0.05, 8.488], [3.682, 5.298, 7.858], [0.218, 3.483, 5.083], [10.279, 6.094, 5.394], [7.656, 1.917, 5.157], [4.36, 6.718, 10.551], [1.753, 4.802, 11.78], [7.509, 4.334, 11.506], [3.841, 0.892, 13.174], [0.621, 7.326, 6.017], [3.792, 5.661, 9.431], [4.403, 0.242, 10.689], [5.268, 9.625, 9.915], [4.592, 8.156, 9.876], [2.228, 7.192, 5.806], [6.642, 8.924, 14.811], [4.264, 2.882, 5.967], [7.805, 0.562, 6.021], [8.265, 0.832, 7.566], [9.965, 1.218, 11.498], [4.943, 2.65, 9.197], [6.552, 4.851, 9.108], [6.435, 10.212, 6.017], [4.238, 3.925, 7.225], [1.705, 6.419, 11.752], [4.31, 6.599, 7.105], [1.084, 6.838, 10.167], [3.308, 7.849, 6.815], [1.693, 3.333, 11.124], [1.269, 7.435, 8.757], [9.903, 0.796, 9.849], [7.058, 3.302, 5.705], [8.142, 8.455, 10.362], [3.23, 6.965, 11.666], [5.545, 3.432, 5.088], [0.199, 7.421, 7.601], [8.441, 1.743, 11.918], [9.666, 5.171, 16.685], [4.374, 3.403, 18.605], [4.04, 3.413, 20.784], [0.158, 3.416, 22.259], [5.456, 8.73, 18.138], [3.122, 6.732, 16.843], [5.456, 5.168, 20.302], [2.926, 5.163, 20.496], [2.6, -0.088, 22.307], [7.129, 4.948, 16.308], [6.704, 1.662, 21.885], [0.375, 5.324, 18.204], [8.178, 5.164, 20.497], [6.705, 8.662, 21.885], [3.123, 6.84, 14.916], [1.884, 1.985, 17.145], [6.952, 3.417, 18.376], [7.85, 6.912, 22.309], [5.409, 3.416, 22.257], [5.453, 1.666, 20.299], [3.24, 3.428, 16.162], [1.455, 8.661, 21.886], [7.038, 1.757, 16.418], [9.903, 3.384, 18.485], [1.455, 5.162, 21.887], [4.042, 6.913, 20.786], [5.574, 9.394, 13.722], [9.357, 6.81, 14.718], [1.455, 1.662, 21.885], [0.159, -0.084, 22.258], [4.33, 1.542, 16.549], [9.292, 3.413, 20.785], [9.291, 6.915, 20.785], [0.158, 6.918, 22.261], [0.204, 1.667, 20.301], [9.624, 1.375, 16.589], [9.404, -0.057, 18.671], [8.29, 6.721, 16.311], [5.837, 5.126, 18.146], [2.927, 8.662, 20.497], [4.631, 3.481, 14.703], [8.484, 3.362, 16.535], [7.85, -0.088, 22.308], [1.295, 7.237, 17.628], [8.072, -0.018, 16.899], [4.235, -0.031, 18.672], [2.6, 6.91, 22.309], [2.926, 1.665, 20.496], [6.702, 7.061, 17.889], [8.177, 8.664, 20.497], [2.895, 0.09, 16.968], [2.601, 3.412, 22.31], [9.515, 6.854, 18.702], [9.29, -0.086, 20.784], [3.841, 8.712, 16.761], [5.677, 1.791, 18.178], [6.275, 9.445, 16.326], [4.04, -0.086, 20.784], [5.408, -0.083, 22.258], [0.206, 5.168, 20.302], [8.177, 1.664, 20.495], [5.408, 6.916, 22.26], [0.003, 8.637, 18.223], [0.205, 8.666, 20.301], [9.098, 8.667, 16.792], [1.944, -0.275, 15.266], [6.705, 5.162, 21.886], [5.455, 8.666, 20.302], [4.251, 6.937, 18.654], [6.783, -0.024, 18.443], [7.851, 3.412, 22.309], [0.3, 1.503, 18.212], [0.568, 1.646, 14.675], [5.851, 2.155, 11.93], [5.433, 5.483, 14.633], [5.5, 1.507, 14.626], [4.488, 5.211, 16.66], [6.778, 7.324, 14.939], [3.148, 1.553, 8.989], [7.367, 10.274, 12.515], [9.932, 8.686, 13.678], [0.885, 7.099, 12.861], [3.348, 8.943, 14.079], [2.01, 4.9, 17.156], [8.011, 9.832, 14.645], [9.3, 3.328, 14.803], [0.321, 5.128, 14.608]]}, "run_times": ["melt and quench of 2 cells with the learned potential PET-MAD, 64 runs (159 atoms): 2,047 to 5,089 s each on 4 vCPUs (AMD EPYC, Intel Xeon).", "r²SCAN relaxation, 128 runs (159 atoms): 94 to 1,174 s each on 16 vCPUs (AMD EPYC, Intel Xeon).", "HSE06 single point, 4 runs (159 atoms): 416 to 817 s each on 16 vCPUs (AMD EPYC, Intel Xeon)."]}